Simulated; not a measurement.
{"material": "AlN with Sc on 41.7% of the cation sites, with the dopants in quasi-random arrangement 4, stress-free", "series": ["AlN with 20 Sc on cation sites, in a cell of 48 formula units, stress-free: the dopants' arrangement changes", "AlN with n Sc on cation sites, in a cell of 48 formula units, with the dopants in quasi-random arrangement 4, stress-free: the number n changes"], "method": "Plane-wave PAW DFT in our DFT code, with static nuclei, in a neutral periodic cell of 48 formula units, Al28Sc20N48. Structures were searched with the learned potential PET-MAD, which also proposed the steps, and relaxed on r²SCAN+rVV10's forces at the k-point (¼, ¼, ¼). Values in r²SCAN, PBEsol and LDA are each relaxed again in that functional, on its own lattice, and HSE06's are single points on the r²SCAN+rVV10 structures. Energies, gaps and charges are taken on four k-points that include Γ, after a search for lower electronic states, which also tries spin in the main method, and in the others if the gap is narrow. A gap is between the last filled and the first empty level there, a defect's included. The smooth cutoff is centred at 570 eV, or 510 eV in HSE06. The cell's size and c/a are free, and it keeps its hexagonal or cubic shape. The cations are in one fixed quasi-random arrangement. Coordinations are Hoppe's effective ones, with their weighted bond lengths. The layered structure is the wurtzite's own cell, relaxed with each column's mean buckling held at zero, so it needn't be a minimum. Rock salt and zinc blende have a quasi-random arrangement of their own. Two cells' levels are lined up by the mean electrostatic potential at their N atoms. There is no vibrational, surface or interface energy.", "known_errors": ["The checks against measurements give mean differences, for r²SCAN+rVV10 unless another method is named. Our marks were set beforehand. A value's is in brackets, and changes between compositions or stresses have to be within 50% of their size, with 80% going the right way.", "The lattice constant a, against AlScN and GaScN films: 0.8% off on 13 values (mark 1%); the changes are 31% off; 9 of 9 go the right way. This met our marks.", "The ratio c/a, against AlScN, AlBN, GaScN and ZnMgO films: 0.9% off on 20 values (mark 1.5%); the changes are 33% off; 12 of 12 go the right way. This met our marks.", "The HSE06 gap, against AlScN, AlBN, AlYN and ZnMgO films: 12% off on 13 values (mark 10%); the changes are 39% off; 7 of 8 go the right way. This missed our marks.", "The dopant's share past which rock salt is lower than wurtzite, against where it first appears in films: 33% off on 4 values (mark 25%). This missed our marks. It's 49% against 35 to 40% in AlScN, 37% against 58% in ZnMgO, and 19% against 30% in AlCrN.", "Other dopants weren't checked, nor the effects of vacancies or strain.", "VASP's r²SCAN+rVV10 differs by 1% on 7 energies (of 339 meV per formula unit on average).", "In undoped crystals, on 33 energies (of 350 meV per formula unit on average), the differences from the RPA are 3% for r²SCAN+rVV10, 5% for r²SCAN, 9% for PBEsol, 6% for LDA and 4% for HSE06.", "A doped cell's stress-free phases are searched twice, the second time harder. So a lower form may remain.", "Another quasi-random arrangement of the dopants changed 36 energies between phases by 5% on average, and 27 meV per formula unit at most."], "energy_over_the_wurtzite_phase_meV_per_formula_unit": {"layered hexagonal (held flat)": {"r²SCAN+rVV10": 43.4, "r²SCAN": 53.4, "PBEsol": 11.8, "LDA": 2.4, "HSE06": 42.6, "methods_agree_on_the_sign": "yes"}, "rock salt": {"r²SCAN+rVV10": 52.3, "r²SCAN": 98.1, "PBEsol": -16.0, "LDA": -40.3, "HSE06": 64.3, "methods_agree_on_the_sign": "no"}, "zinc blende": {"r²SCAN+rVV10": 129.0, "r²SCAN": 126.2, "PBEsol": 124.0, "LDA": 131.2, "HSE06": 131.3, "methods_agree_on_the_sign": "yes"}}, "lowest_of_these": {"r²SCAN+rVV10": "wurtzite", "r²SCAN": "wurtzite", "PBEsol": "rock salt", "LDA": "rock salt", "HSE06": "wurtzite"}, "changes": {"from": "AlN with Sc on 41.7% of the cation sites, stress-free", "the wurtzite phase's own energy, in meV per formula unit": {"r²SCAN+rVV10": -18.1, "r²SCAN": -17.5, "PBEsol": -15.8, "LDA": -17.0, "HSE06": -17.6, "methods_agree_on_the_sign": "yes"}, "the layered hexagonal (held flat) phase's energy over the wurtzite phase's, in meV per formula unit": {"r²SCAN+rVV10": 6.2, "r²SCAN": 5.7, "PBEsol": 5.5, "LDA": 6.4, "HSE06": 6.2, "methods_agree_on_the_sign": "yes"}, "the rock salt phase's energy over the wurtzite phase's, in meV per formula unit": {"r²SCAN+rVV10": 12.3, "r²SCAN": 11.7, "PBEsol": 10.6, "LDA": 11.4, "HSE06": 12.2, "methods_agree_on_the_sign": "yes"}, "the zinc blende phase's energy over the wurtzite phase's, in meV per formula unit": {"r²SCAN+rVV10": 13.4, "r²SCAN": 12.9, "PBEsol": 11.0, "LDA": 12.0, "HSE06": 12.8, "methods_agree_on_the_sign": "yes"}, "the wurtzite phase's gap, in eV": {"r²SCAN+rVV10": -0.08, "r²SCAN": -0.07, "PBEsol": -0.12, "LDA": -0.14, "HSE06": -0.1, "methods_agree_on_the_sign": "yes"}, "the wurtzite phase's last filled and first empty levels, in eV": {"HSE06": [0.08, -0.02]}}, "phases": {"wurtzite": {"search": "PET-MAD relaxed 51 starts, of which 51 kept this phase, and r²SCAN+rVV10 refined 2.", "r²SCAN+rVV10": {"a_A": 3.315, "c_A": 4.937, "c_over_a": 1.489, "mean_u": 0.4041, "least_and_most_buckling_of_a_column_A": [0.31, 0.59], "volume_per_cation_site_A3": 23.49, "by_element": {"Al": {"coordination": 4.0, "bond_A": 1.908, "bader_charge_e": 2.49}, "Sc": {"coordination": 4.0, "bond_A": 2.084, "bader_charge_e": 1.89}, "N": {"coordination": 3.8, "bond_A": 1.961, "bader_charge_e": -2.24}}}, "r²SCAN": {"a_A": 3.315, "c_A": 4.966}, "PBEsol": {"a_A": 3.326, "c_A": 4.887}, "LDA": {"a_A": 3.31, "c_A": 4.799}, "gap_eV": {"r²SCAN+rVV10": 3.48, "r²SCAN": 3.57, "PBEsol": 2.89, "LDA": 2.69, "HSE06": 4.33}}, "layered hexagonal (held flat)": {"r²SCAN+rVV10": {"a_A": 3.461, "c_A": 4.316, "c_over_a": 1.247, "mean_u": 0.5, "least_and_most_buckling_of_a_column_A": [0.0, 0.0], "volume_per_cation_site_A3": 22.39, "by_element": {"Al": {"coordination": 4.5, "bond_A": 1.981, "bader_charge_e": 2.51}, "Sc": {"coordination": 4.9, "bond_A": 2.119, "bader_charge_e": 1.88}, "N": {"coordination": 4.6, "bond_A": 2.03, "bader_charge_e": -2.25}}}, "r²SCAN": {"a_A": 3.466, "c_A": 4.323}, "PBEsol": {"a_A": 3.465, "c_A": 4.299}, "LDA": {"a_A": 3.438, "c_A": 4.26}, "gap_eV": {"r²SCAN+rVV10": 1.68, "r²SCAN": 1.7, "PBEsol": 1.28, "LDA": 1.21, "HSE06": 2.49}, "last_filled_and_first_empty_levels'_shifts_from_the_wurtzite_phase_eV": {"HSE06": [1.23, -0.61]}}, "rock salt": {"search": "PET-MAD relaxed 51 starts, of which 51 kept this phase, and r²SCAN+rVV10 refined 2.", "r²SCAN+rVV10": {"a_A": 4.252, "volume_per_cation_site_A3": 19.21, "by_element": {"Sc": {"coordination": 5.9, "bond_A": 2.172, "bader_charge_e": 1.89}, "Al": {"coordination": 5.8, "bond_A": 2.08, "bader_charge_e": 2.52}, "N": {"coordination": 5.8, "bond_A": 2.114, "bader_charge_e": -2.26}}}, "r²SCAN": {"a_A": 4.258}, "PBEsol": {"a_A": 4.248}, "LDA": {"a_A": 4.212}, "gap_eV": {"r²SCAN+rVV10": 1.45, "r²SCAN": 1.47, "PBEsol": 0.97, "LDA": 0.9, "HSE06": 2.21}, "last_filled_and_first_empty_levels'_shifts_from_the_wurtzite_phase_eV": {"HSE06": [1.03, -1.09]}}, "zinc blende": {"search": "PET-MAD relaxed 51 starts, of which 51 kept this phase, and r²SCAN+rVV10 refined 2.", "r²SCAN+rVV10": {"a_A": 4.572, "volume_per_cation_site_A3": 23.89, "by_element": {"Sc": {"coordination": 4.0, "bond_A": 2.077, "bader_charge_e": 1.87}, "Al": {"coordination": 4.0, "bond_A": 1.915, "bader_charge_e": 2.48}, "N": {"coordination": 3.8, "bond_A": 1.966, "bader_charge_e": -2.22}}}, "r²SCAN": {"a_A": 4.579}, "PBEsol": {"a_A": 4.571}, "LDA": {"a_A": 4.533}, "gap_eV": {"r²SCAN+rVV10": 3.12, "r²SCAN": 3.15, "PBEsol": 2.67, "LDA": 2.66, "HSE06": 3.91}, "last_filled_and_first_empty_levels'_shifts_from_the_wurtzite_phase_eV": {"HSE06": [-0.3, -0.71]}}}, "r²SCAN+rVV10_structure_of_the_wurtzite_phase": {"cell_A": [[9.945, 0.0, 0.0], [0.0, 11.484, 0.0], [0.0, 0.0, 9.874]], "fractional_positions": {"Al": "0.9993 0.9971 0.0003; 0.9997 0.1664 0.2586; 0.1665 0.4207 0.2614; 0.9965 0.0014 0.5067; 0.0043 0.1599 0.7495; 0.0018 0.5069 0.0088; 0.1606 0.7541 0.0092; 0.0006 0.6679 0.2495; 0.1646 0.9291 0.2540; 0.9973 0.6720 0.7558; 0.1519 0.9145 0.7519; 0.3330 0.1599 0.2600; 0.3323 0.9956 0.5116; 0.4975 0.2433 0.5117; 0.3254 0.1559 0.7482; 0.4991 0.7518 0.0000; 0.3299 0.6666 0.2576; 0.3347 0.5020 0.5086; 0.5041 0.7504 0.5064; 0.5078 0.9108 0.7578; 0.6722 0.9922 0.0050; 0.8432 0.4118 0.2529; 0.8369 0.2501 0.5111; 0.8428 0.4275 0.7548; 0.8401 0.7516 0.9966; 0.8346 0.7554 0.5104; 0.6740 0.6754 0.7560; 0.8356 0.9136 0.7581", "Sc": "0.1624 0.2471 0.0096; 0.1688 0.2412 0.4838; 0.1561 0.4114 0.7407; 0.9976 0.5063 0.4902; 0.1615 0.7597 0.4824; 0.3249 0.9911 0.9829; 0.4960 0.2421 0.9892; 0.4908 0.4143 0.2524; 0.5006 0.4163 0.7388; 0.3244 0.5109 0.9932; 0.4873 0.9131 0.2417; 0.3279 0.6810 0.7392; 0.8419 0.2496 0.9853; 0.6720 0.1716 0.2504; 0.6650 0.9907 0.4937; 0.6720 0.1591 0.7391; 0.6735 0.5048 0.9934; 0.6712 0.6692 0.2428; 0.8477 0.9135 0.2426; 0.6721 0.5030 0.4960", "N": "0.0138 0.0121 0.1912; 0.1684 0.2516 0.2316; 0.9810 0.1577 0.4491; 0.1785 0.4230 0.4566; 0.9931 0.9992 0.6988; 0.1657 0.2308 0.6958; 0.0043 0.1500 0.9388; 0.1513 0.4204 0.9519; 0.0037 0.5018 0.2085; 0.1659 0.7565 0.2121; 0.9834 0.6774 0.4379; 0.1642 0.9395 0.4469; 0.9905 0.5154 0.6979; 0.1452 0.7602 0.6912; 0.0039 0.6676 0.9515; 0.1442 0.9061 0.9431; 0.3172 0.0070 0.1934; 0.4858 0.2414 0.2016; 0.3519 0.1520 0.4523; 0.4907 0.4085 0.4736; 0.3308 0.9879 0.7109; 0.4863 0.2362 0.7060; 0.3239 0.1620 0.9370; 0.4979 0.4190 0.9532; 0.3163 0.5085 0.2061; 0.4852 0.7386 0.1904; 0.3469 0.6617 0.4557; 0.4807 0.9066 0.4531; 0.3276 0.5054 0.7032; 0.5157 0.7544 0.6990; 0.3274 0.6899 0.9494; 0.5142 0.9110 0.9537; 0.6685 0.9965 0.2041; 0.8531 0.2553 0.1960; 0.6686 0.1750 0.4730; 0.8362 0.4020 0.4442; 0.6702 0.9825 0.7038; 0.8514 0.2615 0.7075; 0.6713 0.1502 0.9543; 0.8505 0.4277 0.9454; 0.6786 0.4896 0.2135; 0.8498 0.7425 0.1839; 0.6705 0.6841 0.4538; 0.8476 0.9112 0.4528; 0.6814 0.5108 0.7126; 0.8366 0.7533 0.7059; 0.6691 0.6831 0.9518; 0.8365 0.9151 0.9555"}}, "run_times": ["one phase's search with PET-MAD, and its r²SCAN+rVV10 relaxations in our DFT code, 6 runs (96 atoms): 157 to 392 s each on 8 vCPUs (AMD EPYC, Intel Xeon).", "one route's r²SCAN+rVV10 relaxations and elastic bands in our DFT code, with starts and steps from PET-MAD (96 atoms): 557 s on 8 vCPUs (AMD EPYC).", "r²SCAN+rVV10 single points in our DFT code, with a search for lower electronic states and Bader charges (96 atoms): 534 s on 8 vCPUs (AMD EPYC).", "the phases, bands and saddle relaxed again in r²SCAN, in our DFT code, with steps from PET-MAD (96 atoms): 506 s on 8 vCPUs (AMD EPYC).", "r²SCAN single points in our DFT code, with a search for lower electronic states (96 atoms): 382 s on 8 vCPUs (AMD EPYC).", "the phases, bands and saddle relaxed again in PBEsol, in our DFT code, with steps from PET-MAD (96 atoms): 1,228 s on 8 vCPUs (AMD EPYC).", "PBEsol single points in our DFT code, with a search for lower electronic states (96 atoms): 155 s on 8 vCPUs (Intel Xeon).", "the phases, bands and saddle relaxed again in LDA, in our DFT code, with steps from PET-MAD (96 atoms): 705 s on 8 vCPUs (Intel Xeon).", "LDA single points in our DFT code, with a search for lower electronic states (96 atoms): 179 s on 8 vCPUs (Intel Xeon).", "HSE06 single points in our DFT code, with a search for lower electronic states (96 atoms): 1,955 s on 16 vCPUs (Intel Xeon)."]}